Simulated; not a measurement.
{"formula": "K2DyHoSe4", "space_group": "P2/m", "property": "orbital make-up of the electronic states", "method": {"name": "r²SCAN+rVV10, with Löwdin's projections of the states", "program": "our DFT code", "known_error": "In our tests on 61 crystals, our DFT code and VASP agreed within 0.05 eV on a centre and 1 point on a share nine times in ten, but another choice of orbitals often changes a share by 10 to 60% of itself, and typically moves a centre by 0.1 eV, or by 0.3 for an early metal's d and 0.7 for a metal's p."}, "notes": ["Our DFT code projects the states on free atoms' orbitals, made orthogonal by Löwdin's method, and our own script averages over energy, so counts and shares are approximate.", "A shell's centre is the mean energy of the middle 80% of its filled states, over all its element's atoms, and its marks are the means around their 10% and 90% points. Its count includes its share of the bonds, so a formally empty shell has one too.", "Energies are from the valence-band top, and states are counted down to −17 eV. A shell may have gaps between its marks, so its centre is a mean and needn't be a level. Weight in a distant band can pull a mark far out, and the centre too.", "The shares of the highest filled and the lowest empty state are means over any states that are degenerate with them. Those within 0.3 eV can differ, since a flatter band nearby can outweigh that state.", "The rest of the states lies in shells that aren't named, such as most elements' outer s, or in no orbital, as between the atoms. Most metals' empty p shells aren't projected on, so their neighbours' counts and shares take in part of that weight.", "The d shells of Dy and Ho are wide enough to take in part of the neighbours' states, so their weight in the filled states can be too high.", "These states are calculated without spin–orbit coupling, which would split Se 4p.", "The remaining notes are on the crystal's structure and ground state.", "Dy and Ho are calculated as trivalent, with their 4f electrons held in the core, so those moments and levels are left out. Their PAW files are pslibrary's, regenerated with an added f projector that was set by agreement with VASP.", "The gap in r²SCAN+rVV10 is usually too narrow, but the 4f levels that are left out, above all Pr's and Tb's, can really lie inside a wide gap, and make the real one narrower still."], "values": {"filled_shells": {"K 3p": {"electrons_per_atom": 6.0, "centre_eV": -13.19, "lower_mark_eV": -13.3, "upper_mark_eV": -12.9}, "Dy 5d": {"electrons_per_atom": 1.8, "centre_eV": null, "lower_mark_eV": null, "upper_mark_eV": -1.2}, "Ho 5d": {"electrons_per_atom": 1.8, "centre_eV": null, "lower_mark_eV": null, "upper_mark_eV": -1.2}, "Se 4p": {"electrons_per_atom": 4.9, "centre_eV": -1.62, "lower_mark_eV": -2.8, "upper_mark_eV": -0.6}}, "shares_within_0.3_eV_of_the_valence_band_top_percent": {"Se 4p": 95, "Dy 5d": 1, "Ho 5d": 1, "the rest": 2}, "shares_within_0.3_eV_of_the_conduction_band_bottom_percent": {"Dy 5d": 39, "Ho 5d": 37, "Se 4p": 8, "the rest": 16}, "shares_of_the_highest_filled_state_percent": {"Se 4p": 99, "the rest": 1}, "shares_of_the_lowest_empty_state_percent": {"Ho 5d": 42, "Dy 5d": 34, "Se 4p": 7, "the rest": 17}}, "structure": {"cell": {"a": 7.2, "b": 4.155, "c": 7.923, "beta": 107.63}, "sites": [["K", "1a", 0, 0, 0], ["K", "1e", 0.5, 0.5, 0], ["Dy", "1f", 0, 0.5, 0.5], ["Ho", "1g", 0.5, 0, 0.5], ["Se", "2m", 0.2368, 0, 0.7073], ["Se", "2n", 0.2653, 0.5, 0.2932]], "relaxed_in": "r²SCAN+rVV10", "starting_structure": "a calculated one from the Alexandria database"}, "ground_state": {"method": "r²SCAN+rVV10", "program": "our DFT code", "energy_above_hull_meV_per_atom": 0, "magnetic_order_without_4f_moments": "none"}, "notes_on_the_results": {"notes": ["Part of Dy 5d lies far down, among the s bands, which pull its lower mark down to −10.9 eV, and can pull its centre too, which comes out at −2.76 eV, so neither is given as a value.", "Part of Ho 5d lies far down, among the s bands, which pull its lower mark down to −11.0 eV, and can pull its centre too, which comes out at −2.79 eV, so neither is given as a value.", "The highest energy at which K 3p holds most of the states is −13.06 eV, and the next band begins 0.70 eV above that."]}, "run_times": {"this_property": ["Our DFT code, r²SCAN+rVV10 single point with density of states (8 atoms, 96 k-points, 832-point k-mesh for the density of states): 33 s on 16 vCPUs (Intel Xeon)."]}}